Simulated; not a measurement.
{"formula": "Ba3Gd2O7", "space_group": "I4/mmm", "property": "Raman spectrum", "method": {"name": "harmonic modes at Γ, from force constants by displacements in r²SCAN", "program": "The DFT code, with our own scripts for the modes and their symmetries", "known_error": "In our tests on 8 metals, half of 23 measured Raman lines were met within 2.1%, but three were 13 to 15% off."}, "notes": ["Only a few kinds of bond are examined in naming a mode's motion, so it may also stretch others.", "The lines' areas aren't calculated.", "Scattering by magnons is left out.", "The k-points can move a metal's low modes far: in our tests a denser mesh raised one by half in one metal, and made a large imaginary one real in another.", "Wavevectors q are in the reciprocal axes of the conventional cell.", "The remaining notes are on the crystal's structure and ground state.", "Without a U, r²SCAN can turn an insulating oxide or halide with moments into a metal.", "r²SCAN can give a metal moments that are too large, or that the real one lacks, and can choose the wrong order."], "caution": "Some of these results are doubtful; see the notes after them.", "structure": {"cell": {"a": 4.403, "c": 22.027}, "sites": [["Ba", "2a", 0, 0, 0], ["Ba", "4e", 0, 0, 0.1847], ["Gd", "4e", 0, 0, 0.4002], ["O", "2b", 0, 0, 0.5], ["O", "4e", 0, 0, 0.2999], ["O", "8g", 0, 0.5, 0.0982]], "relaxed_in": "r²SCAN", "starting_structure": "a calculated one from the Alexandria database"}, "values": {"lines_allowed_by_symmetry": 10, "strongest_line_cm-1": null, "strongest_line_percent_of_area": null, "strongest_line_efficiency_1e-9_per_cm_per_sr": null, "total_efficiency_1e-9_per_cm_per_sr": null, "lines": [{"frequency_cm-1": 51, "symmetry": "Eg", "kinetic_energy_and_motion": "Ba 78%, Gd 16%"}, {"frequency_cm-1": 79, "symmetry": "Eg", "kinetic_energy_and_motion": "Gd 48%, O 41%"}, {"frequency_cm-1": 129, "symmetry": "A1g", "kinetic_energy_and_motion": "Ba 76%, Gd 18%"}, {"frequency_cm-1": 145, "symmetry": "A1g", "kinetic_energy_and_motion": "Gd 69%, Ba 23%"}, {"frequency_cm-1": 169, "symmetry": "Eg", "kinetic_energy_and_motion": "O 82%"}, {"frequency_cm-1": 187, "symmetry": "B1g", "kinetic_energy_and_motion": "O 100%"}, {"frequency_cm-1": 197, "symmetry": "Eg", "kinetic_energy_and_motion": "O 75%, Gd 24%"}, {"frequency_cm-1": 274, "symmetry": "A1g", "kinetic_energy_and_motion": "O 88%"}, {"frequency_cm-1": 446, "symmetry": "A1g", "kinetic_energy_and_motion": "O 97%; stretches Gd–O"}, {"frequency_cm-1": 498, "symmetry": "Eg", "kinetic_energy_and_motion": "O 95%; stretches Gd–O"}], "optical_modes_by_where_symmetry_allows_them": {"Raman": "4A1g + B1g + 5Eg", "infrared": "5A2u + 6Eu", "neither Raman nor infrared": "B2u"}}, "ground_state": {"method": "r²SCAN", "program": "dft", "energy_above_hull_meV_per_atom": 100, "magnetic_order": "ferromagnetic", "kind_of_order_is_decided_in_this_method": false}, "notes_on_the_results": {"notes": ["In r²SCAN the crystal has no gap, so any laser would be in resonance.", "Its harmonic spectrum, by frozen waves, has a mode of 106i cm⁻¹ at q = (1/2, 1/2, 0), so the crystal may distort at 0 K, and all of this is for the undistorted structure. r²SCAN can invent an imaginary mode in a magnetic metal: in our test it gave a stable ferromagnet (hcp Co) a large one, in two programs.", "The remaining notes are on the crystal's structure and ground state.", "The magnetic order is undecided, since the lowest states are too close to rank with confidence."]}, "run_times": {"this_property": ["r²SCAN finite-difference Γ-point phonons with their ground state (12 atoms, 512 k-points, spin-polarised): 8.2 min on 16 vCPUs (AMD EPYC)."]}}